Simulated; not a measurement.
{"formula": "Y7Ru2Te2", "space_group": "Imm2", "property": "Bader charges", "method": {"name": "r²SCAN, with Bader's analysis of the density", "program": "our DFT code", "known_error": "In our tests on over 100 crystals, our DFT code's and VASP's mean charges of an element differed by 0.01 e in the median, and by about 0.3 e at most, in perchlorates, where our DFT code's match a calculation with all the electrons."}, "notes": ["Sites are numbered by element in the order of the structure's list, and are given only where an element's atoms differ by 0.05 e or more.", "A Bader charge is not an oxidation state: in a salt it's usually smaller, and in an alloy it also counts how the atoms share the space.", "Our own script averages the atoms' charges, and gives any maximum of the density on a bond between two like atoms of a non-metal or metalloid to those atoms.", "Electrons between the atoms, as in an electride, count as an atom's unless the density has a maximum there.", "The values leave out spin–orbit coupling.", "The remaining notes are on the crystal's structure and ground state.", "r²SCAN can give a metal moments that are too large, or that the real one lacks, and can choose the wrong order."], "structure": {"cell": {"a": 3.98, "b": 15.972, "c": 9.331}, "sites": [["Y", "2a", 0, 0, 0], ["Y", "4d", 0, 0.1334, 0.4117], ["Y", "4d", 0, 0.3155, 0.621], ["Y", "4d", 0, 0.3493, 0.2565], ["Ru", "4d", 0, 0.2407, 0.9274], ["Te", "2a", 0, 0, 0.6627], ["Te", "2b", 0, 0.5, 0.7593]], "relaxed_in": "r²SCAN", "starting_structure": "a calculated one from the Open Quantum Materials Database"}, "values": {"mean_charges_e": {"Y": 1.33, "Ru": -3.04, "Te": -1.63}, "charges_of_unlike_sites_e": {"Y1": 1.16, "Y2": 1.44, "Y3": 1.23, "Y4": 1.42, "Te1": -1.57, "Te2": -1.69}, "mean_basin_volumes_Å3": {"Y": 19.6, "Ru": 39.5, "Te": 40.4}}, "ground_state": {"method": "r²SCAN", "program": "our DFT code", "energy_above_hull_meV_per_atom": 2, "magnetic_order": "ferromagnetic"}, "run_times": {"this_property": ["Our DFT code, r²SCAN single point with Bader charges (11 atoms, 640 k-points, spin-polarised): 2.9 min on 16 vCPUs (AMD EPYC)."]}}